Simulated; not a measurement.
{"formula": "C24H38Cu4I6N4O4", "space_group": "P-1", "property": "electric field gradients and quadrupole couplings", "method": {"name": "r²SCAN+rVV10", "program": "dft", "known_error": "In our tests on 74 crystals, 83 quadrupole couplings of various elements lay typically 10% from the measured ones, and within 25% four times in five, though small ones can be far off."}, "notes": ["The gradients are for atoms at rest. Vzz is the tensor's principal value of largest size. A coupling is the size of eQVzz/h, for the isotope's tabulated quadrupole moment Q (Stone, IAEA, INDC(NDS)-0833, 2021). A site's number counts its element's sites in the structure's order.", "Spin–orbit coupling is left out, which can move the gradients at and beside I. In our tests it moved some heavy elements' by next to nothing, and Bi's in Bi₂Se₃ by over half.", "Our tests had no ²H, and no ¹⁴N in a molecule. Where water or a CH₃, NH₃ or NH₄ group turns, a measured coupling is an average, and can be far smaller.", "The remaining notes are on the crystal's structure and ground state.", "r²SCAN binds monovalent Cu in halides too weakly against divalent Cu and the metal, by 0.3 to 0.5 eV for each Cu atom in our tests against measurement. So it makes the real CuCl, CuBr and CuI unstable, and halides with less Cu too stable.", "r²SCAN+rVV10 puts Cu's and Ag's filled d levels too high, so such a compound's gap is typically 0.6 to 1.1 eV too narrow, and can close."], "caution": "Some of these results are doubtful; see the notes after them.", "structure": {"cell": {"a": 8.395, "b": 8.788, "c": 12.828, "alpha": 106.84, "beta": 91.91, "gamma": 96.63}, "sites": [["N", "2i", 0.053, 0.1937, 0.2414], ["N", "2i", 0.4223, 0.8301, 0.242], ["H", "2i", -0.0083, 1.0091, 0.703], ["H", "2i", 0.0183, 0.7787, 0.1313], ["H", "2i", 0.0179, 0.5454, 0.189], ["H", "2i", 0.0365, 0.4249, 0.3476], ["H", "2i", 0.047, 0.1478, 0.1575], ["H", "2i", 0.0946, 0.848, 0.6373], ["H", "2i", 0.1299, 0.6594, 0.7495], ["H", "2i", 0.1305, 0.4797, 0.9903], ["H", "2i", 0.1771, 0.2766, 0.8303], ["H", "2i", 0.2051, 0.4752, 0.2035], ["H", "2i", 0.2234, 0.2265, 0.3719], ["H", "2i", 0.266, 0.8983, 0.8152], ["H", "2i", 0.2628, 0.0796, 0.0665], ["H", "2i", 0.2753, 0.3697, 0.0284], ["H", "2i", 0.2848, 0.0604, 0.7583], ["H", "2i", 0.2921, 0.3063, 0.2668], ["H", "2i", 0.3493, 0.9956, 0.377], ["H", "2i", 0.382, 0.83, 0.9805], ["H", "2i", 0.482, 0.6765, 0.0977], ["Cu", "2i", 0.4066, 0.4687, 0.5729], ["Cu", "2i", 0.4763, 0.2875, 0.6715], ["C", "2i", 0.0007, 0.3568, 0.2629], ["C", "2i", 0.0589, 0.9166, 0.7163], ["C", "2i", 0.0756, 0.4379, 0.1839], ["C", "2i", 0.111, 0.2363, 0.892], ["C", "2i", 0.149, 0.3627, 0.0002], ["C", "2i", 0.2025, 0.9902, 0.7965], ["C", "2i", 0.224, 0.2038, 0.2839], ["C", "2i", 0.2942, 0.055, 0.2291], ["C", "2i", 0.3054, 0.0095, 0.1164], ["C", "2i", 0.3542, 0.9625, 0.2888], ["C", "2i", 0.372, 0.8714, 0.0679], ["C", "2i", 0.4286, 0.7852, 0.1328], ["O", "2i", 0.0468, 0.3247, 0.0782], ["O", "2i", 0.158, 0.0875, 0.898], ["I", "2i", 0.1831, 0.2172, 0.5762], ["I", "2i", 0.3266, 0.6763, 0.4859], ["I", "2i", 0.4335, 0.5751, 0.8034]], "relaxed_in": "r²SCAN+rVV10", "starting_structure": "a measured one from the Crystallography Open Database"}, "values": {"sites": {"N1": {"Vzz_1e21_V_per_m2": -1.48, "asymmetry": 0.16, "isotope": "14N", "quadrupole_coupling_size_MHz": 0.731, "highest_NQR_line_MHz": 0.577}, "N2": {"Vzz_1e21_V_per_m2": -6.59, "asymmetry": 0.22, "isotope": "14N", "quadrupole_coupling_size_MHz": 3.26, "highest_NQR_line_MHz": 2.62}, "H1": {"Vzz_1e21_V_per_m2": 2.67, "asymmetry": 0.08, "isotope": "2H", "quadrupole_coupling_size_MHz": 0.184, "highest_NQR_line_MHz": 0.142}, "H2": {"Vzz_1e21_V_per_m2": 2.61, "asymmetry": 0.09, "isotope": "2H", "quadrupole_coupling_size_MHz": 0.181, "highest_NQR_line_MHz": 0.139}, "H3": {"Vzz_1e21_V_per_m2": 2.65, "asymmetry": 0.07, "isotope": "2H", "quadrupole_coupling_size_MHz": 0.183, "highest_NQR_line_MHz": 0.14}, "H4": {"Vzz_1e21_V_per_m2": 2.64, "asymmetry": 0.08, "isotope": "2H", "quadrupole_coupling_size_MHz": 0.182, "highest_NQR_line_MHz": 0.14}, "H5": {"Vzz_1e21_V_per_m2": 2.87, "asymmetry": 0.04, "isotope": "2H", "quadrupole_coupling_size_MHz": 0.199, "highest_NQR_line_MHz": 0.151}, "H6": {"Vzz_1e21_V_per_m2": 2.63, "asymmetry": 0.08, "isotope": "2H", "quadrupole_coupling_size_MHz": 0.182, "highest_NQR_line_MHz": 0.14}, "H7": {"Vzz_1e21_V_per_m2": 2.6, "asymmetry": 0.09, "isotope": "2H", "quadrupole_coupling_size_MHz": 0.179, "highest_NQR_line_MHz": 0.139}, "H8": {"Vzz_1e21_V_per_m2": 2.57, "asymmetry": 0.07, "isotope": "2H", "quadrupole_coupling_size_MHz": 0.177, "highest_NQR_line_MHz": 0.136}, "H9": {"Vzz_1e21_V_per_m2": 2.52, "asymmetry": 0.1, "isotope": "2H", "quadrupole_coupling_size_MHz": 0.174, "highest_NQR_line_MHz": 0.135}, "H10": {"Vzz_1e21_V_per_m2": 2.53, "asymmetry": 0.06, "isotope": "2H", "quadrupole_coupling_size_MHz": 0.175, "highest_NQR_line_MHz": 0.134}, "H11": {"Vzz_1e21_V_per_m2": 2.54, "asymmetry": 0.08, "isotope": "2H", "quadrupole_coupling_size_MHz": 0.175, "highest_NQR_line_MHz": 0.135}, "H12": {"Vzz_1e21_V_per_m2": 2.63, "asymmetry": 0.07, "isotope": "2H", "quadrupole_coupling_size_MHz": 0.182, "highest_NQR_line_MHz": 0.139}, "H13": {"Vzz_1e21_V_per_m2": 2.71, "asymmetry": 0.06, "isotope": "2H", "quadrupole_coupling_size_MHz": 0.187, "highest_NQR_line_MHz": 0.143}, "H14": {"Vzz_1e21_V_per_m2": 2.55, "asymmetry": 0.08, "isotope": "2H", "quadrupole_coupling_size_MHz": 0.176, "highest_NQR_line_MHz": 0.135}, "H15": {"Vzz_1e21_V_per_m2": 2.59, "asymmetry": 0.08, "isotope": "2H", "quadrupole_coupling_size_MHz": 0.179, "highest_NQR_line_MHz": 0.138}, "H16": {"Vzz_1e21_V_per_m2": 2.58, "asymmetry": 0.08, "isotope": "2H", "quadrupole_coupling_size_MHz": 0.178, "highest_NQR_line_MHz": 0.138}, "H17": {"Vzz_1e21_V_per_m2": 2.71, "asymmetry": 0.09, "isotope": "2H", "quadrupole_coupling_size_MHz": 0.187, "highest_NQR_line_MHz": 0.145}, "H18": {"Vzz_1e21_V_per_m2": 2.82, "asymmetry": 0.06, "isotope": "2H", "quadrupole_coupling_size_MHz": 0.195, "highest_NQR_line_MHz": 0.149}, "H19": {"Vzz_1e21_V_per_m2": 2.74, "asymmetry": 0.07, "isotope": "2H", "quadrupole_coupling_size_MHz": 0.189, "highest_NQR_line_MHz": 0.145}, "Cu1": {"Vzz_1e21_V_per_m2": -2.27, "asymmetry": 0.29, "Vzz_axis": "at 19° to its shortest bond (to Cu)", "isotope": "63Cu", "quadrupole_coupling_size_MHz": 12.1, "highest_NQR_line_MHz": 6.12}, "Cu2": {"Vzz_1e21_V_per_m2": -5.49, "asymmetry": 0.46, "Vzz_axis": "towards a neighbouring N", "isotope": "63Cu", "quadrupole_coupling_size_MHz": 29.2, "highest_NQR_line_MHz": 15.1}, "C1": {"Vzz_1e21_V_per_m2": 4.15, "asymmetry": 0.23}, "C2": {"Vzz_1e21_V_per_m2": 4.12, "asymmetry": 0.11}, "C3": {"Vzz_1e21_V_per_m2": 3.79, "asymmetry": 0.31}, "C4": {"Vzz_1e21_V_per_m2": 3.95, "asymmetry": 0.21}, "C5": {"Vzz_1e21_V_per_m2": 4.03, "asymmetry": 0.13}, "C6": {"Vzz_1e21_V_per_m2": 3.86, "asymmetry": 0.38}, "C7": {"Vzz_1e21_V_per_m2": 4.18, "asymmetry": 0.41}, "C8": {"Vzz_1e21_V_per_m2": 2.49, "asymmetry": 0.47}, "C9": {"Vzz_1e21_V_per_m2": 3.78, "asymmetry": 0.06}, "C10": {"Vzz_1e21_V_per_m2": 2.88, "asymmetry": 0.88}, "C11": {"Vzz_1e21_V_per_m2": 3.31, "asymmetry": 0.07}, "C12": {"Vzz_1e21_V_per_m2": 2.97, "asymmetry": 0.92}, "O1": {"Vzz_1e21_V_per_m2": -18.6, "asymmetry": 0.91, "isotope": "17O", "quadrupole_coupling_size_MHz": 11.5, "highest_NQR_line_MHz": 3.09}, "O2": {"Vzz_1e21_V_per_m2": -18.2, "asymmetry": 0.98, "isotope": "17O", "quadrupole_coupling_size_MHz": 11.3, "highest_NQR_line_MHz": 3.0}, "I1": {"Vzz_1e21_V_per_m2": 28.1, "asymmetry": 0.64, "isotope": "127I", "quadrupole_coupling_size_MHz": 467, "highest_NQR_line_MHz": 131}, "I2": {"Vzz_1e21_V_per_m2": -32.5, "asymmetry": 0.41, "isotope": "127I", "quadrupole_coupling_size_MHz": 540, "highest_NQR_line_MHz": 157}, "I3": {"Vzz_1e21_V_per_m2": 24.5, "asymmetry": 0.52, "isotope": "127I", "quadrupole_coupling_size_MHz": 408, "highest_NQR_line_MHz": 117}}}, "ground_state": {"method": "r²SCAN+rVV10", "program": "dft", "energy_above_hull_meV_per_atom": 188, "magnetic_order": "none"}, "notes_on_the_results": {"notes": ["By Löwdin's projections, Cu1's d orbitals hold 9.89 electrons, and dxy + dx²−y² − (dxz + dyz)/2 − dz² is +0.04, with z along the axis of Vzz; Cu2's d orbitals hold 9.83 electrons, and dxy + dx²−y² − (dxz + dyz)/2 − dz² is +0.09, with z along the axis of Vzz. These counts move charge from anions to cations, so they compare only between sites with like neighbours, and to about 0.03 electron. A positive imbalance makes Vzz more positive, but uneven p orbitals, which aren't counted, often outweigh it.", "Where the asymmetry is near 1, Vzz's sign and axis say little."]}, "run_times": {"this_property": ["r²SCAN+rVV10 single point with electric field gradients (80 atoms, 60 k-points): 53 s on 16 vCPUs (AMD EPYC).", "r²SCAN+rVV10 single point (80 atoms, 60 k-points): 81 s on 16 vCPUs (AMD EPYC).", "Together these used 36 vCPU-minutes."]}}